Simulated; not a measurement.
{"formula": "Ca2MgPt3Al4", "space_group": "P-4m2", "property": "orbital make-up of the electronic states", "method": {"name": "r²SCAN, with Löwdin's projections of the states", "program": "our DFT code", "known_error": "In our tests on 61 crystals, our DFT code and VASP agreed within 0.05 eV on a centre and 1 point on a share nine times in ten, but another choice of orbitals often changes a share by 10 to 60% of itself, and typically moves a centre by 0.1 eV, or by 0.3 for an early metal's d and 0.7 for a metal's p."}, "notes": ["Our DFT code projects the states on free atoms' orbitals, made orthogonal by Löwdin's method, and our own script averages over energy, so counts and shares are approximate.", "A shell's centre is the mean energy of the middle 80% of its filled states, over all its element's atoms, and its marks are the means around their 10% and 90% points. Its count includes its share of the bonds, so a formally empty shell has one too.", "Energies are from the Fermi level, and states are counted down to −12 eV, or −17 for Al 3p. A shell may have gaps between its marks, so its centre is a mean and needn't be a level. Weight in a distant band can pull a mark far out, and the centre too.", "Densities of states are of both spins, and are converged to about 5%, except beside narrow peaks and in dips. Those at the Fermi level are averaged over about 0.1 eV, so beside a steep edge they take in its tail.", "The rest of the states lies in shells that aren't named, such as most elements' outer s, or in no orbital, as between the atoms. Most metals' empty p shells aren't projected on, so their neighbours' counts and shares take in part of that weight.", "The empty d shell of Ca is projected on for the shares, and not for the counts.", "The d shell of Ca is wide enough to take in part of the neighbours' states, so its weight at the Fermi level can be too high.", "These states are calculated without spin–orbit coupling, which would split Pt 5d."], "values": {"filled_shells": {"Pt 5d": {"electrons_per_atom": 9.2, "centre_eV": -3.82, "lower_mark_eV": -5.1, "upper_mark_eV": -2.5}, "Al 3p": {"electrons_per_atom": 2.5, "centre_eV": -3.08, "lower_mark_eV": -6.5, "upper_mark_eV": -0.4}}, "states_at_the_fermi_level_per_eV_per_atom": 0.48, "mean_states_per_eV_per_atom_in_ranges_from_the_fermi_level": {"−1.5 to 0 eV": 0.4, "−0.3 to 0 eV": 0.48, "0 to 0.3 eV": 0.5, "0 to 1.5 eV": 0.43}, "shares_at_the_fermi_level_percent": {"Al 3p": 50, "Ca 3d": 19, "Pt 5d": 15, "the rest": 15}, "states_at_the_fermi_level_per_eV_per_atom_of_its_element": {"Ca 3d": 0.45, "Pt 5d": 0.25, "Al 3p": 0.61}}, "structure": {"cell": {"a": 4.16, "c": 11.144}, "sites": [["Ca", "2g", 0, 0.5, 0.2608], ["Mg", "1a", 0, 0, 0], ["Pt", "1b", 0.5, 0.5, 0], ["Pt", "2g", 0, 0.5, 0.6289], ["Al", "1c", 0.5, 0.5, 0.5], ["Al", "1d", 0, 0, 0.5], ["Al", "2g", 0, 0.5, 0.8528]], "relaxed_in": "r²SCAN", "starting_structure": "a calculated one from the Alexandria database"}, "ground_state": {"method": "r²SCAN", "program": "our DFT code", "energy_above_hull_meV_per_atom": 82, "magnetic_order": "none"}, "notes_on_the_results": {"notes": ["Within 1.5 eV of the Fermi level the density of states, per eV and atom and averaged over about 0.1 eV, is highest (0.50) at +0.10 eV. Within 1.5 eV of the Fermi level it is lowest (0.28) at the upper end of that range."]}, "run_times": {"this_property": ["Our DFT code, r²SCAN single point with density of states, 2 runs (10 atoms, 324 k-points, 1,536-point k-mesh for the density of states): 26 to 29 s each on 16 vCPUs (AMD EPYC).", "Of these, the runs added for the analysis of the shells (methods run: r²SCAN) used 6.9 vCPU-minutes.", "Of these, the runs added for the analysis of the Fermi level (methods run: r²SCAN) used 7.7 vCPU-minutes.", "A calculation may also rest on runs that weren't added for it."]}}